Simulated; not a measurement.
{"formula": "Na3Ca2PdO6", "space_group": "C2/m", "property": "magnetocrystalline anisotropy and orbital moments", "method": {"name": "r²SCAN with spin–orbit coupling, by second variation with a local stand-in for r²SCAN's exchange–correlation kernel in the spins' response", "program": "dft", "known_error": "On 20 ferromagnetic metals in our tests, given their measured structures and orders, it had the measured easy direction for 15 and the anisotropy constant within a factor of two for 10, but another order can reverse its sign."}, "notes": ["These values belong to the calculated collinear order, which may well not be the real one, and another order would have others.", "The finest k-mesh has 2,352 points, with 91 empty bands and a smearing of 0.1 eV.", "An element's sites are numbered as they come in the structure.", "The remaining notes are on the crystal's structure and ground state.", "Without a U, r²SCAN can turn an insulating oxide or halide with moments into a metal.", "r²SCAN can give a metal moments that are too large, or that the real one lacks, and can choose the wrong order."], "values": {"anisotropy_constant_MJ_per_m3": null}, "structure": {"cell": {"a": 5.659, "b": 9.826, "c": 5.729, "beta": 109.32}, "sites": [["Na", "2a", 0, 0, 0], ["Na", "4g", 0, 0.3402, 0], ["Ca", "4h", 0, 0.1678, 0.5], ["Pd", "2d", 0, 0.5, 0.5], ["O", "4i", 0.2763, 0, 0.7097], ["O", "8j", 0.2195, 0.3528, 0.718]], "relaxed_in": "r²SCAN", "starting_structure": "a calculated one from the Alexandria database"}, "ground_state": {"method": "r²SCAN", "program": "dft", "energy_above_hull_meV_per_atom": 48, "magnetic_order": "ferromagnetic"}, "notes_on_the_results": {"notes": ["None of the figures below is given as a value, since it is an oxide or a halide that comes out as a metal, which is often false and then spoils the anisotropy.", "Spin–orbit coupling is added to the collinear state by second variation. In r²SCAN the spin moments within atomic spheres are Pd 0.30, O1 0.13, O2 0.08 μB. The net spin moment gives μ₀M = 0.08 T.", "The easiest direction comes out as [1 0 −0.73]. Spins along b cost 0.91 meV per magnetic atom more, and along [0.87 0 1], the hardest, 1.12. The barrier between the first two is K = 0.97 MJ/m³, to within about 0.26 from the k-points and their smearing.", "Orbital moments within atomic spheres, in second variation, with the spins along [1 0 −0.73] and then along b, and positive where parallel to the atom's spin: Pd 0.097 and 0.081; O1 0.030 and 0.004; O2 0.003 and 0.012 μB.", "The remaining notes are on the crystal's structure and ground state.", "The ground state's Fermi level lies about 0.3 eV below a gap of about 1.8 eV, with 1 hole between them for every 12 atoms."]}, "run_times": {"this_property": ["r²SCAN single point with force-theorem magnetic anisotropy, 2 runs (12 atoms, 294 k-points, spin-polarised): 62 s and 2.8 min (2,352-point k-mesh for the non-self-consistent bands) on 16 vCPUs (Intel Xeon).", "pymatgen, Ewald sums of magnetic dipoles: 2 s on 4 vCPUs (Intel Xeon).", "Together these used 61 vCPU-minutes."]}}